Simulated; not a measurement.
{"formula": "Ca3Mg3Ga8", "space_group": "Immm", "property": "optical response and colour of a metal", "method": {"name": "r²SCAN", "program": "dft", "known_error": "In our tests on 21 metals, its reflectance near 633 nm missed the measured one by 4 percentage points in the median, but by 19 to 28 in copper, TiN and AuAl₂, and in an earlier test by 38 in VN."}, "notes": ["The spectrum is that of independent particles, without local fields or spin–orbit coupling. The free electrons' damping isn't calculated, but taken as 0.1 eV. The transitions between bands are smeared by 0.1 eV, and their lifetimes, which would smooth peaks and dips, are left out.", "A reflectance is a flat surface's at normal incidence, and the colour is that of its mirror reflection in daylight. They and ε are means over polarisations. The film is free-standing and has that mean ε, and the sunlight is AM1.5G. The sphere is far smaller than the wavelength, and a value for a range is a mean over photon energy.", "The lowest plasmon is taken as the first energy at which ε₁ rises through zero with an ε₂ under 2, or under 5 if that zero is sharp. The strongest peak of energy loss can lie far higher. Over 8 eV ε₁ often grazes zero, so the plasmon can be many eV wide, and another zero could have counted. Its energy hasn't been tested against measurement."], "values": {"unscreened_plasma_energy_of_free_electrons_eV": 4.19, "least_unscreened_plasma_energy_over_polarisations_eV": 3.0, "polarisation_of_plasmon_and_onset": "along c", "lowest_plasmon_eV": 13.11, "interband_onset_eV": null, "reflectance_percent": {"450 nm": 65, "550 nm": 61, "633 nm": 58, "650 nm": 58}, "permittivity_at_633_nm": {"ε1": 2.4, "ε2": 29}, "interband_ε2": {"0.5 eV": 51, "0.75 eV": 26, "1 eV": 20, "1.25 eV": 21, "1.5 eV": 39, "2 eV": 29, "3 eV": 18, "5 eV": 4.5}, "colour_CIELAB": {"L*": 82, "a*": 0, "b*": -4, "C*": 4}, "sunlight_absorbed_by_an_opaque_piece_percent": 38, "daylight_through_a_10_nm_film_percent": 15, "width_of_hyperbolic_range_eV": 0.0, "absorption_of_a_small_sphere_in_water_um2_per_um3": {"400 to 700 nm": 10, "700 to 1350 nm": 4.4}, "mean_interband_ε2_from_800_to_2500_nm": 28}, "structure": {"cell": {"a": 4.342, "b": 9.833, "c": 13.477}, "sites": [["Ca", "2a", 0, 0, 0], ["Ca", "4i", 0, 0, 0.2984], ["Mg", "2d", 0.5, 0, 0.5], ["Mg", "4h", 0, 0.2075, 0.5], ["Ga", "8l", 0, 0.2745, 0.1472], ["Ga", "8l", 0, 0.37, 0.3354]], "relaxed_in": "r²SCAN", "starting_structure": "a calculated one from the Alexandria database"}, "ground_state": {"method": "r²SCAN", "program": "dft", "energy_above_hull_meV_per_atom": 17, "magnetic_order": "none"}, "notes_on_the_results": {"notes": ["The free electrons' plasma energy is 4.19 eV (4.2 along a, 3.0 along b and 5.1 along c). The plasmon is given for light polarised along c, where the crystal conducts best. That polarisation's ε₁ first rises through zero at 1.35 eV, but with an ε₂ of 21 that is too damped to count as a plasmon. The lowest zero that is sharp, or has little loss, is the plasmon at 13.11 eV.", "Up to 8 eV, the mean ε₂ of the transitions between bands has a local peak of 38 at 1.5 eV. For light polarised along c, the ε₂ of the transitions between bands is already over 1 at 0.3 eV, the lowest energy that is looked at, so no onset is given. A clear window, in which it stays under 1 just above the plasmon, is looked for only where the plasmon lies under 5 eV.", "At 633 nm, by axis, ε is 6.4 + 34i along a, 0.94 + 27i along b and −0.23 + 26i along c.", "The absorption of a small sphere of it in water has no strong, clear peak between 0.5 and 5 eV, but rises to 101 μm² per μm³ by 5 eV. The sphere's plasmon needs ε₁ near −3.5 and a small ε₂.", "From 0.79 eV to 1.34 eV, ε₁ is negative for one polarisation and positive for another, and that is the widest of several such stretches. But to count as hyperbolic it has to be larger in size than ε₂ in both, and no such range is 0.05 eV wide. Within that stretch it comes nearest at 1.01 eV, where ε is 0.63 + 21i along a, 15 + 19i along b and −20 + 24i along c."]}, "run_times": {"this_property": ["r²SCAN single point with independent-particle optics (14 atoms, 288 k-points, 144-point k-mesh for the optics, 181 bands, k·p interpolation between the k-points): 60 s on 16 vCPUs (AMD EPYC)."]}}